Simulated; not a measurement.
{"formula": "La4MgAgZn2", "space_group": "R-3m", "property": "relaxed structure and formation energy", "method": {"name": "r²SCAN", "program": "dft", "known_error": "On alloys and other crystals with few anions or none in our tests, it missed measured formation enthalpies by 0.05 eV per atom and volumes by 1.5% on average. Its competing phases and elements may have used any of our builds. Put on one zero, their energies agreed within 0.13 meV per atom in nine of ten, but about one magnetic run in fifty ended in another state."}, "notes": ["A learned potential took the relaxation's first steps, and DFT finished it. No distortion of lower symmetry was looked for, except any that an order of spins or orbitals brings, so the crystal may be unstable against one.", "The hull is built from a list of measured and predicted phases of these elements, in the same method. Most of those were relaxed by a learned potential and then loosely by DFT, which in a few left the potential's cell as it was.", "In our tests the cohesive energies of 22 transition metals missed by 0.4 eV per atom on average, and a compound carries its elements' errors in proportion.", "The states at the Fermi level are averaged over about 0.1 eV.", "A label such as La1 counts that element's sites, in the structure's order.", "The formation energy is relative to double hcp La, hcp Mg, fcc Ag and hcp Zn.", "Our list of phases has no other structure of this formula, so none was compared."], "structure": {"cell": {"a": 5.406, "c": 26.474}, "sites": [["La", "6c", 0, 0, 0.1281], ["La", "6c", 0, 0, 0.3792], ["Mg", "3a", 0, 0, 0], ["Ag", "3b", 0, 0, 0.5], ["Zn", "6c", 0, 0, 0.2579]], "relaxed_in": "r²SCAN", "before_relaxation": {"source": "a calculated one from the Alexandria database", "space_group": "R-3m", "cell": {"a": 5.41, "c": 26.538}, "sites": [["La", "6c", 0, 0, 0.1276], ["La", "6c", 0, 0, 0.3784], ["Mg", "3a", 0, 0, 0], ["Ag", "3b", 0, 0, 0.5], ["Zn", "6c", 0, 0, 0.2568]]}}, "values": {"formation_energy_eV_per_atom": -0.248, "energy_above_hull_meV_per_atom": 25, "cohesive_energy_eV_per_atom": 3.15, "band_gap_eV": 0.0, "states_at_fermi_level_per_eV_per_atom": 0.95, "unenhanced_sommerfeld_coefficient_mJ_per_K2_per_mol_of_atoms": 2.23, "density_g_per_cm3": 6.09, "volume_Å3_per_atom": 27.92, "magnetic_order": "none", "dimensions_of_bonding": 3, "is_polar": false, "nearest_neighbours_Å": {"La–Ag": 3.2, "La–Zn": 3.21, "La–Mg": 3.35}, "neighbours": {"La1": "3 Ag at 3.28 Å, 1 Mg at 3.39 Å, 4 Zn (3 at 3.42 and 1 at 3.44 Å) and 6 La (3 at 3.73 and 3 at 3.81 Å)", "La2": "1 Ag at 3.20 Å, 4 Zn (1 at 3.21 and 3 at 3.22 Å), 3 Mg at 3.35 Å and 6 La (3 at 3.81 and 3 at 3.95 Å)", "Mg": "8 La (6 at 3.35 and 2 at 3.39 Å)", "Ag": "8 La (2 at 3.20 and 6 at 3.28 Å) [cube]", "Zn": "8 La at 3.21 to 3.44 Å"}, "shortest_distances_of_other_pairs_Å": {"Mg–Zn": 3.71, "Ag–Zn": 3.95}, "lowest_mixture_of_other_formulas": [{"formula": "La2Zn", "space_group": "I4/mmm", "share_of_atoms": 0.375, "formation_energy_eV_per_atom": -0.242, "structure_is_by_analogy": true}, {"formula": "LaMgAg", "space_group": "P-62m", "share_of_atoms": 0.375, "formation_energy_eV_per_atom": -0.268, "structure_is_from": "the Materials Project"}, {"formula": "LaZn", "space_group": "Pm-3m", "share_of_atoms": 0.25, "formation_energy_eV_per_atom": -0.329, "structure_is_from": "the Materials Project"}], "energy_above_that_mixture_meV_per_atom": 25}, "notes_on_the_results": {"notes": ["No lower state came from starting with parallel or opposed spins."]}, "run_times": {"relaxation_and_ground_state": ["The learned potential PET-MAD, first guess at the structure, which DFT may not use (8 atoms): 14 s on 4 vCPUs (AMD EPYC).", "r²SCAN single point, 9 runs (8 atoms): from 6 s (196 k-points, light settings) to 18 s (196 k-points, spin-polarised, light settings) on 4 vCPUs (AMD EPYC), summing to 2.1 min.", "r²SCAN single point, 2 runs (16 atoms, 98 k-points, spin-polarised, light settings): 13 to 15 s each on 16 vCPUs (AMD EPYC).", "r²SCAN relaxation (8 atoms, 196 k-points, 4 steps): 9 s on 16 vCPUs (AMD EPYC).", "r²SCAN single point with band energies (8 atoms, 242 k-points, bands at 98 k-points): 9 s on 16 vCPUs (AMD EPYC).", "Together these used 21 vCPU-minutes."]}}